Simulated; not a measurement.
{"formula": "BiP3O9", "space_group": "P2_1/c", "property": "infrared spectrum", "method": {"name": "r²SCAN, from the harmonic vibrations at Γ and the Born charges", "program": "dft", "known_error": "In our tests of r²SCAN on 200 measured infrared and Raman lines of 41 crystals, half of the frequencies were within 1.6% and nine in ten within 7%, soft ones worst, but no intensity was compared with a measurement."}, "notes": ["By symmetry, the optical modes are 39Ag + 39Bg, seen in Raman spectra alone; and 38Au + 37Bu, seen in infrared spectra alone.", "Only a few kinds of bond are examined in naming a mode's motion, so it may also stretch others.", "The lines are at their harmonic, transverse frequencies. Stability away from Γ wasn't calculated. Intensities are areas, averaged over directions and for a mole of the formula as it's written. A relative one has the largest as 100, and is null where symmetry forbids the line. Brackets give the direction of the field that is absorbed. Only the main shares of the kinetic energy are given.", "The values leave out spin–orbit coupling.", "The remaining notes are on the crystal's structure and ground state.", "With spin–orbit coupling a gap in r²SCAN is usually too narrow, so it needn't be nearer the real one than the gap without."], "caution": "Some of these results are doubtful; see the notes after them.", "values": {"infrared_active_lines": 75, "strongest_line_cm-1": 1174, "its_intensity_km_per_mol": 1651, "total_intensity_km_per_mol": 12099, "highest_polar_longitudinal_frequency_cm-1": 1322, "lines": [{"frequency_cm-1": 35, "symmetry": "Bg", "relative_intensity": null, "raman_active": true, "kinetic_energy": "Bi 38%, O 38%, P 24%"}, {"frequency_cm-1": 42, "symmetry": "Ag", "relative_intensity": null, "raman_active": true, "kinetic_energy": "Bi 53%, O 31%, P 16%"}, {"frequency_cm-1": 55, "symmetry": "Au (∥ b)", "relative_intensity": 0, "raman_active": false, "kinetic_energy": "Bi 75%, O 17%"}, {"frequency_cm-1": 59, "symmetry": "Bg", "relative_intensity": null, "raman_active": true, "kinetic_energy": "Bi 61%, O 26%"}, {"frequency_cm-1": 61, "symmetry": "Bu (⊥ b)", "relative_intensity": 0, "raman_active": false, "kinetic_energy": "Bi 83%"}, {"frequency_cm-1": 63, "symmetry": "Ag", "relative_intensity": null, "raman_active": true, "kinetic_energy": "Bi 62%, O 25%"}, {"frequency_cm-1": 73, "symmetry": "Ag", "relative_intensity": null, "raman_active": true, "kinetic_energy": "O 55%, P 26%, Bi 19%"}, {"frequency_cm-1": 76, "symmetry": "Au (∥ b)", "relative_intensity": 0, "raman_active": false, "kinetic_energy": "O 68%, P 31%"}, {"frequency_cm-1": 79, "symmetry": "Ag", "relative_intensity": null, "raman_active": true, "kinetic_energy": "Bi 79%"}, {"frequency_cm-1": 79, "symmetry": "Bg", "relative_intensity": null, "raman_active": true, "kinetic_energy": "Bi 52%, O 32%, P 17%"}, {"frequency_cm-1": 86, "symmetry": "Bg", "relative_intensity": null, "raman_active": true, "kinetic_energy": "O 59%, P 24%, Bi 17%"}, {"frequency_cm-1": 91, "symmetry": "Bu (⊥ b)", "relative_intensity": 2, "raman_active": false, "kinetic_energy": "O 65%, P 26%"}, {"frequency_cm-1": 91, "symmetry": "Au (∥ b)", "relative_intensity": 0, "raman_active": false, "kinetic_energy": "O 62%, P 24%"}, {"frequency_cm-1": 97, "symmetry": "Ag", "relative_intensity": null, "raman_active": true, "kinetic_energy": "O 49%, Bi 26%, P 24%"}, {"frequency_cm-1": 99, "symmetry": "Bu (⊥ b)", "relative_intensity": 5, "raman_active": false, "kinetic_energy": "Bi 40%, O 40%, P 20%"}, {"frequency_cm-1": 100, "symmetry": "Bg", "relative_intensity": null, "raman_active": true, "kinetic_energy": "Bi 43%, O 43%"}, {"frequency_cm-1": 103, "symmetry": "Ag", "relative_intensity": null, "raman_active": true, "kinetic_energy": "O 59%, P 26%, Bi 16%"}, {"frequency_cm-1": 108, "symmetry": "Au (∥ b)", "relative_intensity": 10, "raman_active": false, "kinetic_energy": "O 41%, Bi 41%, P 18%"}, {"frequency_cm-1": 111, "symmetry": "Bu (⊥ b)", "relative_intensity": 3, "raman_active": false, "kinetic_energy": "O 74%"}, {"frequency_cm-1": 116, "symmetry": "Bg", "relative_intensity": null, "raman_active": true, "kinetic_energy": "O 59%, Bi 28%"}, {"frequency_cm-1": 117, "symmetry": "Au (∥ b)", "relative_intensity": 0, "raman_active": false, "kinetic_energy": "Bi 49%, O 46%"}, {"frequency_cm-1": 118, "symmetry": "Bu (⊥ b)", "relative_intensity": 0, "raman_active": false, "kinetic_energy": "O 86%"}, {"frequency_cm-1": 126, "symmetry": "Bu (⊥ b)", "relative_intensity": 6, "raman_active": false, "kinetic_energy": "O 60%, Bi 22%, P 17%"}, {"frequency_cm-1": 127, "symmetry": "Bg", "relative_intensity": null, "raman_active": true, "kinetic_energy": "O 86%"}, {"frequency_cm-1": 128, "symmetry": "Ag", "relative_intensity": null, "raman_active": true, "kinetic_energy": "O 88%"}, {"frequency_cm-1": 130, "symmetry": "Bg", "relative_intensity": null, "raman_active": true, "kinetic_energy": "O 61%, Bi 24%, P 15%"}, {"frequency_cm-1": 133, "symmetry": "Bu (⊥ b)", "relative_intensity": 6, "raman_active": false, "kinetic_energy": "O 76%"}, {"frequency_cm-1": 134, "symmetry": "Au (∥ b)", "relative_intensity": 0, "raman_active": false, "kinetic_energy": "O 68%, Bi 21%"}, {"frequency_cm-1": 137, "symmetry": "Au (∥ b)", "relative_intensity": 1, "raman_active": false, "kinetic_energy": "O 82%"}, {"frequency_cm-1": 138, "symmetry": "Ag", "relative_intensity": null, "raman_active": true, "kinetic_energy": "O 82%, P 15%"}, {"frequency_cm-1": 150, "symmetry": "Bg", "relative_intensity": null, "raman_active": true, "kinetic_energy": "O 78%"}, {"frequency_cm-1": 152, "symmetry": "Au (∥ b)", "relative_intensity": 2, "raman_active": false, "kinetic_energy": "O 70%, Bi 25%"}, {"frequency_cm-1": 164, "symmetry": "Ag", "relative_intensity": null, "raman_active": true, "kinetic_energy": "O 84%"}, {"frequency_cm-1": 164, "symmetry": "Au (∥ b)", "relative_intensity": 1, "raman_active": false, "kinetic_energy": "O 84%"}, {"frequency_cm-1": 168, "symmetry": "Bu (⊥ b)", "relative_intensity": 8, "raman_active": false, "kinetic_energy": "O 85%"}, {"frequency_cm-1": 182, "symmetry": "Bg", "relative_intensity": null, "raman_active": true, "kinetic_energy": "O 85%"}, {"frequency_cm-1": 184, "symmetry": "Ag", "relative_intensity": null, "raman_active": true, "kinetic_energy": "O 76%"}, {"frequency_cm-1": 185, "symmetry": "Bu (⊥ b)", "relative_intensity": 0, "raman_active": false, "kinetic_energy": "O 81%"}, {"frequency_cm-1": 185, "symmetry": "Ag", "relative_intensity": null, "raman_active": true, "kinetic_energy": "O 84%"}, {"frequency_cm-1": 192, "symmetry": "Bg", "relative_intensity": null, "raman_active": true, "kinetic_energy": "O 82%"}, {"frequency_cm-1": 194, "symmetry": "Au (∥ b)", "relative_intensity": 3, "raman_active": false, "kinetic_energy": "O 78%"}, {"frequency_cm-1": 200, "symmetry": "Bu (⊥ b)", "relative_intensity": 16, "raman_active": false, "kinetic_energy": "O 82%"}, {"frequency_cm-1": 201, "symmetry": "Ag", "relative_intensity": null, "raman_active": true, "kinetic_energy": "O 82%"}, {"frequency_cm-1": 220, "symmetry": "Au (∥ b)", "relative_intensity": 0, "raman_active": false, "kinetic_energy": "O 87%"}, {"frequency_cm-1": 231, "symmetry": "Bg", "relative_intensity": null, "raman_active": true, "kinetic_energy": "O 87%"}, {"frequency_cm-1": 233, "symmetry": "Bu (⊥ b)", "relative_intensity": 0, "raman_active": false, "kinetic_energy": "O 90%"}, {"frequency_cm-1": 239, "symmetry": "Bg", "relative_intensity": null, "raman_active": true, "kinetic_energy": "O 82%, P 15%"}, {"frequency_cm-1": 244, "symmetry": "Au (∥ b)", "relative_intensity": 0, "raman_active": false, "kinetic_energy": "O 84%"}, {"frequency_cm-1": 246, "symmetry": "Ag", "relative_intensity": null, "raman_active": true, "kinetic_energy": "O 93%"}, {"frequency_cm-1": 248, "symmetry": "Ag", "relative_intensity": null, "raman_active": true, "kinetic_energy": "O 82%, P 17%"}, {"frequency_cm-1": 255, "symmetry": "Bu (⊥ b)", "relative_intensity": 0, "raman_active": false, "kinetic_energy": "O 88%"}, {"frequency_cm-1": 255, "symmetry": "Bg", "relative_intensity": null, "raman_active": true, "kinetic_energy": "O 85%"}, {"frequency_cm-1": 265, "symmetry": "Bu (⊥ b)", "relative_intensity": 1, "raman_active": false, "kinetic_energy": "O 85%"}, {"frequency_cm-1": 266, "symmetry": "Ag", "relative_intensity": null, "raman_active": true, "kinetic_energy": "O 81%, P 19%"}, {"frequency_cm-1": 267, "symmetry": "Au (∥ b)", "relative_intensity": 0, "raman_active": false, "kinetic_energy": "O 85%"}, {"frequency_cm-1": 276, "symmetry": "Au (∥ b)", "relative_intensity": 0, "raman_active": false, "kinetic_energy": "O 80%, P 20%"}, {"frequency_cm-1": 281, "symmetry": "Bg", "relative_intensity": null, "raman_active": true, "kinetic_energy": "O 85%"}, {"frequency_cm-1": 305, "symmetry": "Bg", "relative_intensity": null, "raman_active": true, "kinetic_energy": "O 93%"}, {"frequency_cm-1": 310, "symmetry": "Bu (⊥ b)", "relative_intensity": 0, "raman_active": false, "kinetic_energy": "O 95%"}, {"frequency_cm-1": 315, "symmetry": "Au (∥ b)", "relative_intensity": 0, "raman_active": false, "kinetic_energy": "O 94%"}, {"frequency_cm-1": 319, "symmetry": "Ag", "relative_intensity": null, "raman_active": true, "kinetic_energy": "O 93%"}, {"frequency_cm-1": 321, "symmetry": "Au (∥ b)", "relative_intensity": 0, "raman_active": false, "kinetic_energy": "O 86%"}, {"frequency_cm-1": 324, "symmetry": "Ag", "relative_intensity": null, "raman_active": true, "kinetic_energy": "O 86%"}, {"frequency_cm-1": 345, "symmetry": "Bu (⊥ b)", "relative_intensity": 5, "raman_active": false, "kinetic_energy": "O 87%"}, {"frequency_cm-1": 348, "symmetry": "Bg", "relative_intensity": null, "raman_active": true, "kinetic_energy": "O 87%"}, {"frequency_cm-1": 360, "symmetry": "Bg", "relative_intensity": null, "raman_active": true, "kinetic_energy": "O 84%, P 16%"}, {"frequency_cm-1": 364, "symmetry": "Bu (⊥ b)", "relative_intensity": 0, "raman_active": false, "kinetic_energy": "O 84%, P 16%"}, {"frequency_cm-1": 371, "symmetry": "Ag", "relative_intensity": null, "raman_active": true, "kinetic_energy": "O 87%"}, {"frequency_cm-1": 371, "symmetry": "Au (∥ b)", "relative_intensity": 0, "raman_active": false, "kinetic_energy": "O 83%, P 16%"}, {"frequency_cm-1": 376, "symmetry": "Ag", "relative_intensity": null, "raman_active": true, "kinetic_energy": "O 80%, P 20%"}, {"frequency_cm-1": 380, "symmetry": "Bg", "relative_intensity": null, "raman_active": true, "kinetic_energy": "O 81%, P 19%"}, {"frequency_cm-1": 385, "symmetry": "Bu (⊥ b)", "relative_intensity": 1, "raman_active": false, "kinetic_energy": "O 82%, P 18%"}, {"frequency_cm-1": 385, "symmetry": "Au (∥ b)", "relative_intensity": 0, "raman_active": false, "kinetic_energy": "O 82%, P 18%"}, {"frequency_cm-1": 416, "symmetry": "Au (∥ b)", "relative_intensity": 0, "raman_active": false, "kinetic_energy": "O 80%, P 20%"}, {"frequency_cm-1": 419, "symmetry": "Ag", "relative_intensity": null, "raman_active": true, "kinetic_energy": "O 80%, P 20%"}, {"frequency_cm-1": 432, "symmetry": "Bg", "relative_intensity": null, "raman_active": true, "kinetic_energy": "O 92%"}, {"frequency_cm-1": 432, "symmetry": "Bu (⊥ b)", "relative_intensity": 0, "raman_active": false, "kinetic_energy": "O 93%"}, {"frequency_cm-1": 433, "symmetry": "Au (∥ b)", "relative_intensity": 13, "raman_active": false, "kinetic_energy": "O 83%, P 17%"}, {"frequency_cm-1": 435, "symmetry": "Ag", "relative_intensity": null, "raman_active": true, "kinetic_energy": "O 86%"}, {"frequency_cm-1": 445, "symmetry": "Ag", "relative_intensity": null, "raman_active": true, "kinetic_energy": "O 66%, P 34%"}, {"frequency_cm-1": 452, "symmetry": "Au (∥ b)", "relative_intensity": 12, "raman_active": false, "kinetic_energy": "O 70%, P 30%"}, {"frequency_cm-1": 453, "symmetry": "Bu (⊥ b)", "relative_intensity": 9, "raman_active": false, "kinetic_energy": "O 72%, P 28%"}, {"frequency_cm-1": 454, "symmetry": "Bg", "relative_intensity": null, "raman_active": true, "kinetic_energy": "O 65%, P 34%"}, {"frequency_cm-1": 455, "symmetry": "Bu (⊥ b)", "relative_intensity": 3, "raman_active": false, "kinetic_energy": "O 69%, P 30%"}, {"frequency_cm-1": 463, "symmetry": "Bg", "relative_intensity": null, "raman_active": true, "kinetic_energy": "O 82%, P 18%"}, {"frequency_cm-1": 475, "symmetry": "Bu (⊥ b)", "relative_intensity": 8, "raman_active": false, "kinetic_energy": "O 78%, P 22%"}, {"frequency_cm-1": 479, "symmetry": "Bg", "relative_intensity": null, "raman_active": true, "kinetic_energy": "O 72%, P 28%"}, {"frequency_cm-1": 481, "symmetry": "Ag", "relative_intensity": null, "raman_active": true, "kinetic_energy": "O 78%, P 22%"}, {"frequency_cm-1": 482, "symmetry": "Au (∥ b)", "relative_intensity": 4, "raman_active": false, "kinetic_energy": "O 79%, P 21%"}, {"frequency_cm-1": 497, "symmetry": "Bu (⊥ b)", "relative_intensity": 18, "raman_active": false, "kinetic_energy": "O 64%, P 35%"}, {"frequency_cm-1": 504, "symmetry": "Bg", "relative_intensity": null, "raman_active": true, "kinetic_energy": "O 67%, P 33%"}, {"frequency_cm-1": 508, "symmetry": "Ag", "relative_intensity": null, "raman_active": true, "kinetic_energy": "O 69%, P 30%"}, {"frequency_cm-1": 513, "symmetry": "Au (∥ b)", "relative_intensity": 0, "raman_active": false, "kinetic_energy": "O 72%, P 28%"}, {"frequency_cm-1": 518, "symmetry": "Bu (⊥ b)", "relative_intensity": 3, "raman_active": false, "kinetic_energy": "O 70%, P 30%"}, {"frequency_cm-1": 518, "symmetry": "Bg", "relative_intensity": null, "raman_active": true, "kinetic_energy": "O 73%, P 27%"}, {"frequency_cm-1": 532, "symmetry": "Ag", "relative_intensity": null, "raman_active": true, "kinetic_energy": "O 71%, P 29%"}, {"frequency_cm-1": 536, "symmetry": "Au (∥ b)", "relative_intensity": 0, "raman_active": false, "kinetic_energy": "O 71%, P 29%"}, {"frequency_cm-1": 541, "symmetry": "Ag", "relative_intensity": null, "raman_active": true, "kinetic_energy": "O 64%, P 36%"}, {"frequency_cm-1": 541, "symmetry": "Bu (⊥ b)", "relative_intensity": 5, "raman_active": false, "kinetic_energy": "O 68%, P 31%"}, {"frequency_cm-1": 546, "symmetry": "Au (∥ b)", "relative_intensity": 2, "raman_active": false, "kinetic_energy": "O 64%, P 36%"}, {"frequency_cm-1": 554, "symmetry": "Bg", "relative_intensity": null, "raman_active": true, "kinetic_energy": "O 68%, P 32%"}, {"frequency_cm-1": 564, "symmetry": "Ag", "relative_intensity": null, "raman_active": true, "kinetic_energy": "O 77%, P 23%"}, {"frequency_cm-1": 565, "symmetry": "Au (∥ b)", "relative_intensity": 4, "raman_active": false, "kinetic_energy": "O 75%, P 24%"}, {"frequency_cm-1": 573, "symmetry": "Bu (⊥ b)", "relative_intensity": 3, "raman_active": false, "kinetic_energy": "O 73%, P 27%"}, {"frequency_cm-1": 575, "symmetry": "Bg", "relative_intensity": null, "raman_active": true, "kinetic_energy": "O 73%, P 27%"}, {"frequency_cm-1": 680, "symmetry": "Au (∥ b)", "relative_intensity": 3, "raman_active": false, "kinetic_energy": "O 59%, P 41%"}, {"frequency_cm-1": 682, "symmetry": "Ag", "relative_intensity": null, "raman_active": true, "kinetic_energy": "O 57%, P 43%"}, {"frequency_cm-1": 686, "symmetry": "Bg", "relative_intensity": null, "raman_active": true, "kinetic_energy": "O 52%, P 48%"}, {"frequency_cm-1": 686, "symmetry": "Bu (⊥ b)", "relative_intensity": 15, "raman_active": false, "kinetic_energy": "O 52%, P 48%"}, {"frequency_cm-1": 722, "symmetry": "Bg", "relative_intensity": null, "raman_active": true, "kinetic_energy": "O 57%, P 43%"}, {"frequency_cm-1": 724, "symmetry": "Bu (⊥ b)", "relative_intensity": 0, "raman_active": false, "kinetic_energy": "O 57%, P 43%"}, {"frequency_cm-1": 754, "symmetry": "Au (∥ b)", "relative_intensity": 4, "raman_active": false, "kinetic_energy": "P 64%, O 36%"}, {"frequency_cm-1": 756, "symmetry": "Ag", "relative_intensity": null, "raman_active": true, "kinetic_energy": "P 64%, O 36%"}, {"frequency_cm-1": 771, "symmetry": "Au (∥ b)", "relative_intensity": 0, "raman_active": false, "kinetic_energy": "P 59%, O 41%"}, {"frequency_cm-1": 773, "symmetry": "Ag", "relative_intensity": null, "raman_active": true, "kinetic_energy": "P 59%, O 41%"}, {"frequency_cm-1": 794, "symmetry": "Bg", "relative_intensity": null, "raman_active": true, "kinetic_energy": "P 74%, O 26%", "motion": "stretches P–O"}, {"frequency_cm-1": 794, "symmetry": "Bu (⊥ b)", "relative_intensity": 0, "raman_active": false, "kinetic_energy": "P 74%, O 26%", "motion": "stretches P–O"}, {"frequency_cm-1": 918, "symmetry": "Ag", "relative_intensity": null, "raman_active": true, "kinetic_energy": "O 87%", "motion": "stretches P–O"}, {"frequency_cm-1": 918, "symmetry": "Au (∥ b)", "relative_intensity": 21, "raman_active": false, "kinetic_energy": "O 86%", "motion": "stretches P–O"}, {"frequency_cm-1": 959, "symmetry": "Bu (⊥ b)", "relative_intensity": 61, "raman_active": false, "kinetic_energy": "O 80%, P 20%", "motion": "stretches P–O"}, {"frequency_cm-1": 971, "symmetry": "Bg", "relative_intensity": null, "raman_active": true, "kinetic_energy": "O 80%, P 20%", "motion": "stretches P–O"}, {"frequency_cm-1": 992, "symmetry": "Bg", "relative_intensity": null, "raman_active": true, "kinetic_energy": "O 81%, P 19%", "motion": "stretches P–O"}, {"frequency_cm-1": 992, "symmetry": "Bu (⊥ b)", "relative_intensity": 30, "raman_active": false, "kinetic_energy": "O 81%, P 19%", "motion": "stretches P–O"}, {"frequency_cm-1": 1031, "symmetry": "Ag", "relative_intensity": null, "raman_active": true, "kinetic_energy": "O 77%, P 23%", "motion": "stretches P–O"}, {"frequency_cm-1": 1038, "symmetry": "Au (∥ b)", "relative_intensity": 1, "raman_active": false, "kinetic_energy": "O 75%, P 25%", "motion": "stretches P–O"}, {"frequency_cm-1": 1045, "symmetry": "Au (∥ b)", "relative_intensity": 64, "raman_active": false, "kinetic_energy": "O 72%, P 28%", "motion": "stretches P–O"}, {"frequency_cm-1": 1049, "symmetry": "Ag", "relative_intensity": null, "raman_active": true, "kinetic_energy": "O 74%, P 26%", "motion": "stretches P–O"}, {"frequency_cm-1": 1075, "symmetry": "Bu (⊥ b)", "relative_intensity": 3, "raman_active": false, "kinetic_energy": "O 97%", "motion": "stretches P–O"}, {"frequency_cm-1": 1076, "symmetry": "Bg", "relative_intensity": null, "raman_active": true, "kinetic_energy": "O 98%", "motion": "stretches P–O"}, {"frequency_cm-1": 1082, "symmetry": "Au (∥ b)", "relative_intensity": 0, "raman_active": false, "kinetic_energy": "O 87%", "motion": "stretches P–O"}, {"frequency_cm-1": 1084, "symmetry": "Ag", "relative_intensity": null, "raman_active": true, "kinetic_energy": "O 86%", "motion": "stretches P–O"}, {"frequency_cm-1": 1096, "symmetry": "Bu (⊥ b)", "relative_intensity": 46, "raman_active": false, "kinetic_energy": "O 70%, P 30%", "motion": "stretches P–O"}, {"frequency_cm-1": 1105, "symmetry": "Au (∥ b)", "relative_intensity": 0, "raman_active": false, "kinetic_energy": "O 86%", "motion": "stretches P–O"}, {"frequency_cm-1": 1107, "symmetry": "Ag", "relative_intensity": null, "raman_active": true, "kinetic_energy": "O 85%", "motion": "stretches P–O"}, {"frequency_cm-1": 1113, "symmetry": "Bg", "relative_intensity": null, "raman_active": true, "kinetic_energy": "O 66%, P 34%", "motion": "stretches P–O"}, {"frequency_cm-1": 1128, "symmetry": "Bg", "relative_intensity": null, "raman_active": true, "kinetic_energy": "O 72%, P 28%", "motion": "stretches P–O"}, {"frequency_cm-1": 1130, "symmetry": "Bu (⊥ b)", "relative_intensity": 15, "raman_active": false, "kinetic_energy": "O 74%, P 26%", "motion": "stretches P–O"}, {"frequency_cm-1": 1141, "symmetry": "Bg", "relative_intensity": null, "raman_active": true, "kinetic_energy": "O 74%, P 26%", "motion": "stretches P–O"}, {"frequency_cm-1": 1146, "symmetry": "Bu (⊥ b)", "relative_intensity": 10, "raman_active": false, "kinetic_energy": "O 74%, P 26%", "motion": "stretches P–O"}, {"frequency_cm-1": 1161, "symmetry": "Au (∥ b)", "relative_intensity": 0, "raman_active": false, "kinetic_energy": "O 61%, P 39%", "motion": "stretches P–O"}, {"frequency_cm-1": 1167, "symmetry": "Ag", "relative_intensity": null, "raman_active": true, "kinetic_energy": "O 66%, P 34%", "motion": "stretches P–O"}, {"frequency_cm-1": 1174, "symmetry": "Bg", "relative_intensity": null, "raman_active": true, "kinetic_energy": "O 56%, P 44%", "motion": "stretches P–O"}, {"frequency_cm-1": 1174, "symmetry": "Ag", "relative_intensity": null, "raman_active": true, "kinetic_energy": "O 57%, P 43%", "motion": "stretches P–O"}, {"frequency_cm-1": 1174, "symmetry": "Bu (⊥ b)", "relative_intensity": 100, "raman_active": false, "kinetic_energy": "O 57%, P 43%", "motion": "stretches P–O"}, {"frequency_cm-1": 1180, "symmetry": "Au (∥ b)", "relative_intensity": 0, "raman_active": false, "kinetic_energy": "O 65%, P 35%", "motion": "stretches P–O"}, {"frequency_cm-1": 1221, "symmetry": "Bu (⊥ b)", "relative_intensity": 48, "raman_active": false, "kinetic_energy": "O 55%, P 45%", "motion": "stretches P–O"}, {"frequency_cm-1": 1224, "symmetry": "Au (∥ b)", "relative_intensity": 93, "raman_active": false, "kinetic_energy": "O 54%, P 46%", "motion": "stretches P–O"}, {"frequency_cm-1": 1224, "symmetry": "Ag", "relative_intensity": null, "raman_active": true, "kinetic_energy": "O 54%, P 46%", "motion": "stretches P–O"}, {"frequency_cm-1": 1231, "symmetry": "Bg", "relative_intensity": null, "raman_active": true, "kinetic_energy": "O 54%, P 46%", "motion": "stretches P–O"}, {"frequency_cm-1": 1235, "symmetry": "Bu (⊥ b)", "relative_intensity": 42, "raman_active": false, "kinetic_energy": "O 54%, P 46%", "motion": "stretches P–O"}, {"frequency_cm-1": 1236, "symmetry": "Ag", "relative_intensity": null, "raman_active": true, "kinetic_energy": "O 57%, P 42%", "motion": "stretches P–O"}, {"frequency_cm-1": 1271, "symmetry": "Au (∥ b)", "relative_intensity": 12, "raman_active": false, "kinetic_energy": "O 57%, P 43%", "motion": "stretches P–O"}, {"frequency_cm-1": 1317, "symmetry": "Bg", "relative_intensity": null, "raman_active": true, "kinetic_energy": "O 58%, P 42%", "motion": "stretches P–O"}]}, "structure": {"cell": {"a": 7.19, "b": 6.946, "c": 13.769, "beta": 93.43}, "sites": [["Bi", "4e", 0.242, 0.1366, 0.0677], ["P", "4e", 0.234, 0.6859, 0.3637], ["P", "4e", 0.2939, 0.1023, 0.3235], ["P", "4e", 0.2943, 0.6079, 0.1588], ["O", "4e", 0.0869, 0.6113, 0.4273], ["O", "4e", 0.189, 0.5946, 0.8428], ["O", "4e", 0.1978, 0.5866, 0.2602], ["O", "4e", 0.207, 0.0343, 0.5886], ["O", "4e", 0.2162, 0.1786, 0.228], ["O", "4e", 0.2838, 0.2312, 0.4083], ["O", "4e", 0.2981, 0.6863, 0.6307], ["O", "4e", 0.4299, 0.6596, 0.4032], ["O", "4e", 0.4991, 0.5302, 0.1898]], "relaxed_in": "r²SCAN", "starting_structure": "a measured one from the Crystallography Open Database"}, "ground_state": {"method": "r²SCAN", "program": "dft", "energy_above_hull_meV_per_atom": 0, "magnetic_order": "none"}, "notes_on_the_results": {"notes": ["The second strongest line, at 1224 cm⁻¹, is 93% as strong as the strongest, so a small error could make them change places.", "The Born charges, as means over directions and each element's atoms, are 4.94 for Bi, 3.85 for P and −1.83 for O. A line's dipole needn't follow from the mean Born charges, since their principal values run from −3.52 to −0.86 for O.", "The remaining notes are on the crystal's structure and ground state.", "The ground state's band edges weren't searched for again with spin–orbit coupling, so its gap with that may be too wide.", "Without spin–orbit coupling, a wide gap in r²SCAN of an oxide of Bi is typically within about 10% of the measured edge of absorption."]}, "run_times": {"this_property": ["r²SCAN DFPT Γ-point phonons, permittivity and Born charges with their ground state (52 atoms, 18 k-points, further k-points of its own for the field's response): 3.5 min on 16 vCPUs (AMD EPYC)."]}}